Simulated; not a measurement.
{"fragment": "SiF3CH3", "formula": "SiCH3F3", "face": "C54-TiSi₂(131)", "about": "Part of a network of reactions for the thermal atomic layer deposition of TiSi2 on itself. The slab was cut from the crystal at rev-vdW-DF2's lattice (a = 4.805, b = 8.267, c = 8.541 Å), and is 7.5 Å thick, with its lowest 50% of atoms held and Si and Ti outermost. In rev-vdW-DF2 its surface energy is 10% above that of the lowest face that was tried, (111), at chemical potentials midway between those of the film's equilibria with its two neighbouring solids. In rev-vdW-DF2's tests of this slab with Cl, CO and an adatom, a finer k-mesh than the energies' moved an energy of adsorption by up to 0.01 eV (0.8%), a wider cell (where the site was the same) by 0.008 eV (0.5%), and more held layers by 0.01 eV (0.7%), where the percentages are of those energies' mean size. By rev-vdW-DF2's static energies this ending would take up more Si even at the film's Si-poor limit, so a lone fragment here binds to a face that would probably be partly covered. The film is taken to be this form of the crystal, though it may grow in another, or be amorphous.", "method": "Plane-wave PAW DFT. rev-vdW-DF2 made the structures and vibrations, from starts that learned potentials proposed, and r²SCAN+rVV10, optB88-vdW and RPBE are single points on those structures. optB88-vdW is close kin to rev-vdW-DF2, so their agreement shows little, and RPBE has no dispersion, so it binds large fragments too weakly. A star marks what is adsorbed. Each fragment is alone in its cell on a clean face, where a film that grows is crowded and rough. Energies are electronic, with no zero-point energy unless they say so. The slab is Ti24Si48, with its lowest 36 atoms held, in a cell of 1.11 nm² by 25 Å, with a dipole correction. Its k-mesh is 2×2 shifted for structures and 3×3 shifted for energies, which are extrapolated from a Gaussian smearing of 0.2 eV. Each energy had a search for lower electronic states. rev-vdW-DF2's also tested for a magnet, and the other methods have spin only where it found one. Free molecules and solids were relaxed in rev-vdW-DF2 too, in cells and meshes of their own, and each method has one cutoff for them and the slab. Atoms count as bonded within 1.22 times the sum of their covalent radii plus 0.1 Å, and hollows of different stacking aren't told apart. Wavenumbers are with the slab held still, so by the reduced mass the stretch of a bond to one of its atoms is too low, by up to about half where that atom is much the lighter.", "search": "The learned potential PET-MAD relaxed 112 starts, which were made by bringing the free molecule down onto the face, so a form that lies behind a barrier isn't among them. It then tried 96 changes to the lowest. Another learned potential relaxed 144 more starts. DFT relaxed 5 of the proposed structures.", "known_errors": ["Against 9 binding energies of H, O and small molecules on Ru, Rh and Ir, derived from measurements, the mean absolute error was 0.33 eV (29% of the mean size) in rev-vdW-DF2, 0.49 (43%) in r²SCAN+rVV10, 0.33 (29%) in optB88-vdW and 0.29 (25%) in RPBE. In rev-vdW-DF2, all of them were too strong. RPBE's error is mostly that of NH₃ and two alkanes, which it binds too weakly or not at all. In rev-vdW-DF2, 7 differences between them of over 0.2 eV (0.61 on average) were 25% off, and 100% had the right sign. So rev-vdW-DF2 missed our pass mark (0.2 eV and 25%, with differences under 50% off and 85% right in sign). Trends between faces are barely tested. No measured case had a halogen, a precursor or a large ligand, or was on Mo or a compound.", "A random 75 early fragments were searched again, about three times as hard and from another seed. In rev-vdW-DF2 that found a state over 0.1 eV lower (3% of a mean formation energy) in 6 of them, by at most 0.8 eV. The larger ones among them had had about 50 to 65 starts on PET-MAD, where later ones have 112."], "adsorption_energy_eV": {"reaction": "SiF3CH3(g) → SiF3CH3*", "rev-vdW-DF2": -0.78, "r²SCAN+rVV10": -0.9, "optB88-vdW": -0.87, "RPBE": -0.19, "range": "0.71 eV, 104% of their mean size (0.12 eV without RPBE)", "signs": "agree"}, "formation_energy_eV": {"reaction": "CH4(g) + SiH4(g) + 3 HF(g) → SiF3CH3* + 4 H2(g)", "rev-vdW-DF2": -4.65, "r²SCAN+rVV10": -5.02, "optB88-vdW": -4.89, "RPBE": -3.56, "range": "1.46 eV, 32% of their mean size (0.37 eV without RPBE)", "signs": "agree"}, "desorption": {"about": "Whole, by detailed balance with an ideal gas, assuming that every collision sticks with no barrier, on 15 sites a nm². It may react sooner. The adsorbate's atoms vibrate harmonically on a rigid slab, with imaginary modes and those under 50 cm⁻¹ raised to that, which understates the entropy of what is loosely bound.", "°C": [200, 300, 400], "rev-vdW-DF2_zero_point_change_on_adsorbing_eV": 0.01, "free_energy_of_adsorption_at_10_Pa_eV": {"rev-vdW-DF2": [0.41, 0.64, 0.87], "r²SCAN+rVV10": [0.29, 0.52, 0.75], "optB88-vdW": [0.32, 0.55, 0.79]}, "log10_rate_constant_per_s": {"rev-vdW-DF2": [8.3, 9.5, 10.4], "r²SCAN+rVV10": [7.0, 8.4, 9.5], "optB88-vdW": [7.3, 8.7, 9.7], "range": [1.3, 1.1, 0.9]}, "unbound_at_this_structure_or_too_weakly_bound_for_a_rate_in": ["RPBE"]}, "in_rev-vdW-DF2": {"bonded": "F to 1 Ti", "bonds_to_the_slab_Å": {"F6–Ti(s)": [2.19]}, "own_bonds_Å": {"C1–H2": 1.1, "C1–H3": 1.1, "C1–H4": 1.1, "C1–Si5": 1.82, "Si5–F6": 1.64, "Si5–F7": 1.59, "Si5–F8": 1.59}, "bader_charge_e": -0.06, "bader_charges_e": {"C1": -0.81, "H2": 0.07, "H3": 0.05, "H4": 0.05, "Si5": 3.16, "F6": -0.87, "F7": -0.84, "F8": -0.86}, "work_function_eV": {"clean": 4.38, "with_it": 3.97}, "d_band_centre_of_the_bonded_atoms_when_clean_eV": 0.95, "largest_move_of_a_slab_atom_Å": 0.07, "wavenumbers_cm-1": "21 26 47 67 87 113 125 213 216 295 327 364 662 753 774 818 902 951 1262 1389 1393 2943 3018 3035", "poses_and_their_eV_above_it_on_the_structures_mesh": [["F to 1 Ti", 0.0], ["F to 1 Ti", 0.03]], "structure_Å": "C1 0.00 0.00 3.39; H2 0.07 0.63 2.49; H3 0.15 0.63 4.28; H4 -1.01 -0.44 3.43; Si5 1.26 -1.31 3.35; F6 0.96 -2.41 2.17; F7 1.29 -2.20 4.66; F8 2.74 -0.80 3.09; Ti(s) 0.82 -2.70 0.00"}, "run_times": ["a search for a fragment's poses with the learned potential PET-MAD (80 atoms): 932 s on 16 vCPUs (Intel Xeon).", "relaxations with a learned potential, and not DFT (80 atoms): 20 s on one shared H100.", "rev-vdW-DF2 relaxation of a slab, 6 runs (72 to 80 atoms): 31 to 377 s each on 16 vCPUs (AMD EPYC, Intel Xeon).", "rev-vdW-DF2 single point on a slab, with a search for lower electronic states, 3 runs (72 to 80 atoms): 14 to 765 s each on 16 vCPUs (AMD EPYC, Intel Xeon).", "r²SCAN+rVV10 single point on a slab, with a search for lower electronic states, 2 runs (72 to 80 atoms): 104 to 167 s each on 16 vCPUs (AMD EPYC, Intel Xeon).", "optB88-vdW single point on a slab, with a search for lower electronic states, 2 runs (72 to 80 atoms): 31 to 41 s each on 16 vCPUs (AMD EPYC, Intel Xeon).", "RPBE single point on a slab, with a search for lower electronic states, 2 runs (72 to 80 atoms): 40 to 44 s each on 16 vCPUs (Intel Xeon).", "rev-vdW-DF2 force constants of an adsorbate by finite differences in the DFT code, 2 runs (80 atoms): 229 to 281 s each on 16 vCPUs (AMD EPYC)."]}